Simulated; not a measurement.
{"material": "amorphous Si₀.₈B₀.₂O₀.₇₆N₀.₇₆ on GaN", "family": "amorphous insulators on GaN and silicon carbide", "design": {"channel": "GaN", "host": "Si", "guest": "B", "share": 0.2, "nitrogen": 0.5}, "what": "one cell of amorphous Si₀.₈B₀.₂O₀.₇₆N₀.₇₆", "formula": "B10N38O38Si40", "method": "Quenched from the melt with the learned potential PET-MAD, which also gave the vibrations, and relaxed with its cell in r²SCAN (our DFT code). The gap with vibrations is from one snapshot, so its difference from the gap at rest is noisy. A gap is at Γ. It passes over one filled level for every 20 anions, and up to as many empty ones that are spread over fewer than ten atoms. The optical permittivity is from r²SCAN in VASP.", "check_against_measurements": {"summary": "Barriers for holes were compared with 18 photoemission values from three groups, mostly of simple oxides on GaN. A change of insulator within one group's values was 0.63 eV off, against 1.03 eV for predicting no change, but among the metal oxides alone it was hardly better than predicting no change. Barriers for electrons failed the same check (1.6 eV off, no better than no change), and oxynitrides, the interface's own dipole and the other properties are unchecked.", "properties": {"barrier for holes": {"bar": "missed, with an error in a change of 0.63 eV, where 0.5 was allowed and predicting no change gives 1.03", "least_change_taken_as_resolved": "0.65 eV"}}, "failed": {"barrier for electrons": "an error in a change of 1.63 eV, against a bar of 0.50 and 1.60 for predicting no change"}}, "known_limit": "Against 12 measured cases on GaN and SiC, ten of this method's conduction edges were within about 0.8 eV, as often high as low. MgO's was about 3 eV too low, and that of an oxide of Al and Ti 1.5 eV too high. So a change in the barrier for electrons between insulators was no better than predicting none.", "caveats": ["By our own rule, a cell is partly crystallised if its cations' strongest Bragg peak is over half a perfect crystal's. Glassy ones have 0.15 to 0.4 of it, and some lie between.", "The hybrid's gaps of these glasses can miss those of real films by about 2 eV either way. Silica's is 9.9 eV against a measured 8.9 (Afanas'ev and Stesmans, 2000), and MgO's barriers on GaN are 2.3 eV for holes and 0.1 for electrons, against a measured 1.2 and 2.8 (Supardan and colleagues, 2019)."], "quench_ps": 13.8, "partly_crystallised": false, "density_g_cm3": 2.361, "optical_permittivity_zz": 2.688, "gap_ev": {"r2scan": 4.529, "hse06": 5.467, "dielectric_dependent_pbe0": 7.329, "dielectric_dependent_pbe0_with_vibrations": 7.173}, "cations": {"B": {"anions_around": 2.8, "median_bond_angstrom": 1.409}, "Si": {"anions_around": 4.025, "median_bond_angstrom": 1.702}}, "largest_force_left_ev_angstrom": 0.047, "structure_from_learned_potential": {"lattice_angstrom": [[11.848, 0.0, 0.0], [0.0, 11.848, 0.0], [0.0, 0.0, 11.848]], "sites_fractional": [["Si", 0.5108, 0.4567, 0.6602], ["N", 0.9167, 0.5116, 0.3173], ["N", 0.75, 0.9773, 0.9637], ["O", 0.5313, 0.9964, 0.7338], ["N", 0.847, 0.7298, 0.2589], ["O", 0.7191, 0.3886, 0.8198], ["N", 0.1181, 0.2511, 0.3456], ["Si", 0.0579, 0.543, 0.3232], ["N", 0.8258, 0.9618, 0.2001], ["O", 0.0978, 0.4687, 0.8205], ["O", 0.6633, 0.6379, 0.4341], ["N", 0.7593, 0.1708, 0.1042], ["N", 0.5024, 0.443, 0.3015], ["N", 0.2639, 0.0561, 0.4235], ["Si", 0.404, 0.7882, 0.533], ["N", 0.5377, 0.8248, 0.4808], ["Si", 0.5179, 0.8812, 0.2174], ["Si", 0.2423, 0.1768, 0.3425], ["Si", 0.7333, 0.5139, 0.7664], ["Si", 0.0994, 0.9124, 0.1949], ["O", 0.3278, 0.7881, 0.6499], ["Si", 0.3765, 0.6848, 0.0559], ["Si", 0.3203, 0.8818, 0.1006], ["B", 0.5658, 0.151, 0.4473], ["Si", 0.9897, 0.5463, 0.8691], ["Si", 0.9239, 0.6089, 0.6498], ["Si", 0.1206, 0.7358, 0.0144], ["O", 0.9624, 0.7356, 0.6849], ["N", 0.7238, 0.4286, 0.4064], ["B", 0.7277, 0.1155, 0.7264], ["Si", 0.5761, 0.7285, 0.3859], ["Si", 0.1844, 0.7181, 0.4649], ["O", 0.9774, 0.458, 0.9774], ["O", 0.2413, 0.184, 0.0317], ["Si", 0.0212, 0.7884, 0.7976], ["Si", 0.6293, 0.2317, 0.0773], ["B", 0.1201, 0.5315, 0.5402], ["N", 0.0659, 0.8663, 0.0596], ["O", 0.669, 0.6181, 0.8327], ["O", 0.4835, 0.6655, 0.3071], ["Si", 0.3079, 0.926, 0.3497], ["N", 0.3384, 0.5764, 0.1494], ["B", 0.0417, 0.7863, 0.384], ["N", 0.8765, 0.5466, 0.7713], ["Si", 0.8178, 0.9387, 0.8374], ["O", 0.3579, 0.902, 0.8238], ["B", 0.2949, 0.1162, 0.1075], ["N", 0.6352, 0.1854, 0.7104], ["O", 0.9321, 0.3146, 0.4582], ["N", 0.5745, 0.9715, 0.1179], ["Si", 0.618, 0.2947, 0.8115], ["Si", 0.4475, 0.3547, 0.4103], ["O", 0.8315, 0.5926, 0.551], ["B", 0.1553, 0.1654, 0.9582], ["B", 0.5072, 0.9449, 0.4543], ["N", 0.5702, 0.8387, 0.9095], ["O", 0.1484, 0.8313, 0.773], ["N", 0.6748, 0.3262, 0.1819], ["O", 0.6073, 0.2564, 0.9419], ["Si", 0.0991, 0.3942, 0.9383], ["O", 0.5435, 0.7761, 0.7221], ["O", 0.4331, 0.6503, 0.5277], ["Si", 0.9419, 0.9964, 0.2846], ["Si", 0.9777, 0.2245, 0.3585], ["N", 0.4356, 0.798, 0.1322], ["O", 0.403, 0.1423, 0.6176], ["N", 0.1412, 0.4608, 0.239], ["O", 0.9343, 0.094, 0.3799], ["Si", 0.0261, 0.9726, 0.964], ["B", 0.78, 0.258, 0.189], ["O", 0.0981, 0.2588, 0.9185], ["O", 0.0293, 0.5364, 0.6048], ["O", 0.9402, 0.0636, 0.0181], ["N", 0.4315, 0.4319, 0.5422], ["O", 0.44, 0.5531, 0.7346], ["Si", 0.8558, 0.3856, 0.3684], ["O", 0.7029, 0.5445, 0.2187], ["O", 0.1297, 0.0561, 0.9264], ["B", 0.4848, 0.0538, 0.095], ["O", 0.1152, 0.6286, 0.1008], ["Si", 0.4903, 0.8829, 0.7975], ["N", 0.8054, 0.0439, 0.7443], ["N", 0.3092, 0.5152, 0.372], ["Si", 0.6422, 0.4299, 0.2766], ["O", 0.634, 0.8172, 0.2804], ["O", 0.2357, 0.997, 0.6553], ["O", 0.1075, 0.4619, 0.442], ["Si", 0.5336, 0.0953, 0.6403], ["N", 0.0933, 0.6763, 0.3535], ["Si", 0.2633, 0.8808, 0.7256], ["O", 0.7087, 0.7961, 0.0838], ["N", 0.4277, 0.6264, 0.9387], ["Si", 0.347, 0.5478, 0.5057], ["N", 0.9578, 0.904, 0.8563], ["N", 0.4527, 0.9471, 0.329], ["Si", 0.3169, 0.0488, 0.5585], ["O", 0.0763, 0.8044, 0.4956], ["O", 0.2844, 0.1389, 0.2178], ["N", 0.652, 0.5005, 0.638], ["N", 0.3689, 0.0202, 0.0736], ["N", 0.2623, 0.774, 0.0179], ["O", 0.7619, 0.8177, 0.7935], ["O", 0.2007, 0.435, 0.0207], ["O", 0.5102, 0.3563, 0.7552], ["Si", 0.206, 0.3905, 0.3522], ["Si", 0.203, 0.5236, 0.1265], ["N", 0.217, 0.6025, 0.5535], ["Si", 0.7669, 0.8272, 0.2044], ["Si", 0.6432, 0.897, 0.015], ["O", 0.4093, 0.9461, 0.539], ["B", 0.4336, 0.5896, 0.8379], ["N", 0.2957, 0.8019, 0.4302], ["N", 0.0381, 0.6837, 0.8988], ["N", 0.2389, 0.9026, 0.222], ["Si", 0.4085, 0.5529, 0.2758], ["O", 0.0465, 0.0416, 0.2015], ["N", 0.5782, 0.0495, 0.5023], ["Si", 0.8186, 0.5993, 0.2631], ["N", 0.5441, 0.2521, 0.4181], ["Si", 0.8168, 0.0448, 0.0734], ["Si", 0.7122, 0.5346, 0.51], ["O", 0.5109, 0.1664, 0.1049], ["N", 0.316, 0.2982, 0.3783], ["Si", 0.644, 0.7516, 0.8156], ["N", 0.8697, 0.2812, 0.2665], ["N", 0.0154, 0.8746, 0.3091]]}, "structure_after_r2scan": {"lattice_angstrom": [[11.979, -0.127, -0.263], [-0.127, 11.774, -0.305], [-0.263, -0.305, 11.841]], "sites_fractional": [["Si", 0.5138, 0.4584, 0.6576], ["N", 0.9127, 0.5118, 0.3136], ["N", 0.7515, 0.9648, 0.9681], ["O", 0.5312, 0.9961, 0.7373], ["N", 0.8398, 0.732, 0.2698], ["O", 0.7248, 0.397, 0.82], ["N", 0.1161, 0.2524, 0.3464], ["Si", 0.0544, 0.541, 0.3181], ["N", 0.8283, 0.9613, 0.2049], ["O", 0.0952, 0.4574, 0.8119], ["O", 0.6594, 0.6411, 0.4399], ["N", 0.7568, 0.1656, 0.1011], ["N", 0.4995, 0.4402, 0.2994], ["N", 0.2657, 0.0588, 0.4249], ["Si", 0.4066, 0.7946, 0.534], ["N", 0.5381, 0.8315, 0.4841], ["Si", 0.5186, 0.8837, 0.2207], ["Si", 0.2373, 0.1755, 0.342], ["Si", 0.7374, 0.5178, 0.7617], ["Si", 0.1008, 0.9087, 0.1994], ["O", 0.3246, 0.7968, 0.645], ["Si", 0.3732, 0.6791, 0.0579], ["Si", 0.3181, 0.8774, 0.1034], ["B", 0.5632, 0.1555, 0.4541], ["Si", 0.9933, 0.5417, 0.8586], ["Si", 0.9266, 0.6079, 0.6432], ["Si", 0.1208, 0.7319, 0.0121], ["O", 0.9606, 0.7385, 0.679], ["N", 0.7233, 0.4293, 0.402], ["B", 0.7305, 0.1152, 0.7372], ["Si", 0.5767, 0.7325, 0.3896], ["Si", 0.1899, 0.7209, 0.4658], ["O", 0.9776, 0.4563, 0.9648], ["O", 0.2495, 0.1851, 0.0301], ["Si", 0.0238, 0.79, 0.7948], ["Si", 0.6306, 0.2284, 0.0701], ["B", 0.1229, 0.5361, 0.5367], ["N", 0.0667, 0.862, 0.0609], ["O", 0.6723, 0.6212, 0.8291], ["O", 0.4848, 0.665, 0.3064], ["Si", 0.3109, 0.9262, 0.3516], ["N", 0.333, 0.5747, 0.1501], ["B", 0.0465, 0.7878, 0.3866], ["N", 0.8797, 0.5462, 0.7606], ["Si", 0.8159, 0.9343, 0.8396], ["O", 0.3596, 0.9065, 0.8264], ["B", 0.2945, 0.1135, 0.1073], ["N", 0.6408, 0.1852, 0.7173], ["O", 0.9353, 0.3253, 0.4598], ["N", 0.5724, 0.9696, 0.1203], ["Si", 0.624, 0.3019, 0.8115], ["Si", 0.4458, 0.3546, 0.4062], ["O", 0.8328, 0.5897, 0.5437], ["B", 0.1566, 0.1633, 0.9615], ["B", 0.5086, 0.95, 0.4565], ["N", 0.5684, 0.8347, 0.9069], ["O", 0.1479, 0.8396, 0.771], ["N", 0.6732, 0.321, 0.1824], ["O", 0.6124, 0.2677, 0.9403], ["Si", 0.0951, 0.3884, 0.9299], ["O", 0.535, 0.7741, 0.7164], ["O", 0.4346, 0.6565, 0.5292], ["Si", 0.9487, 0.9953, 0.2904], ["Si", 0.9773, 0.2283, 0.3621], ["N", 0.4328, 0.7964, 0.1356], ["O", 0.4086, 0.1474, 0.6261], ["N", 0.1356, 0.459, 0.2327], ["O", 0.9411, 0.0969, 0.3871], ["Si", 0.0239, 0.969, 0.9722], ["B", 0.7771, 0.2538, 0.19], ["O", 0.0965, 0.251, 0.9174], ["O", 0.0344, 0.5421, 0.6003], ["O", 0.9409, 0.0599, 0.0289], ["N", 0.4313, 0.4358, 0.5382], ["O", 0.4446, 0.5533, 0.7356], ["Si", 0.8546, 0.3882, 0.3686], ["O", 0.6951, 0.5438, 0.2197], ["O", 0.1266, 0.051, 0.9371], ["B", 0.4835, 0.049, 0.0911], ["O", 0.1122, 0.6279, 0.0978], ["Si", 0.4883, 0.8828, 0.7971], ["N", 0.8066, 0.0438, 0.7555], ["N", 0.3091, 0.5162, 0.368], ["Si", 0.6377, 0.428, 0.2745], ["O", 0.6336, 0.8226, 0.2873], ["O", 0.2401, 0.0038, 0.6574], ["O", 0.1084, 0.4649, 0.435], ["Si", 0.5356, 0.0951, 0.6474], ["N", 0.0913, 0.6757, 0.355], ["Si", 0.2621, 0.8875, 0.7253], ["O", 0.7008, 0.7915, 0.09], ["N", 0.4308, 0.6169, 0.9458], ["Si", 0.3484, 0.5513, 0.5044], ["N", 0.9546, 0.8989, 0.8594], ["N", 0.454, 0.9499, 0.3322], ["Si", 0.3187, 0.0534, 0.5624], ["O", 0.0876, 0.8104, 0.4988], ["O", 0.273, 0.1321, 0.2167], ["N", 0.653, 0.5017, 0.6335], ["N", 0.3665, 0.0154, 0.0782], ["N", 0.261, 0.766, 0.0158], ["O", 0.7539, 0.818, 0.7821], ["O", 0.1968, 0.4345, 0.0151], ["O", 0.5181, 0.3592, 0.7492], ["Si", 0.2044, 0.3914, 0.3456], ["Si", 0.197, 0.5231, 0.1251], ["N", 0.2215, 0.606, 0.5517], ["Si", 0.763, 0.8276, 0.2116], ["Si", 0.6422, 0.892, 0.0189], ["O", 0.4094, 0.9513, 0.5399], ["B", 0.4354, 0.5832, 0.8422], ["N", 0.2995, 0.8015, 0.4261], ["N", 0.0444, 0.6811, 0.8888], ["N", 0.2394, 0.8983, 0.2229], ["Si", 0.4068, 0.5507, 0.2749], ["O", 0.0506, 0.0387, 0.2104], ["N", 0.5775, 0.056, 0.5088], ["Si", 0.8129, 0.5995, 0.2662], ["N", 0.5411, 0.254, 0.42], ["Si", 0.8186, 0.0401, 0.0782], ["Si", 0.7094, 0.5357, 0.5075], ["O", 0.5119, 0.1615, 0.0845], ["N", 0.3133, 0.3002, 0.3711], ["Si", 0.6393, 0.7518, 0.8082], ["N", 0.8677, 0.2772, 0.2696], ["N", 0.0201, 0.8738, 0.312]]}, "run_times": ["r²SCAN and HSE06 on the channel's crystal in our DFT code (4 atoms): 11 s on 16 vCPUs (Intel Xeon).", "melt, quench and vibrations of the glass with PET-MAD, 6 runs (126 atoms): 1,776 to 2,958 s each on 4 vCPUs (AMD EPYC).", "r²SCAN relaxation of the glass in our DFT code, with no result, 2 runs: 561 to 860 s each on 16 vCPUs (Intel Xeon).", "r²SCAN relaxation of the glass in our DFT code, 4 runs (126 atoms): 161 to 242 s each on 16 vCPUs (Intel Xeon).", "levels of the glass in our DFT code, once with HSE06 and twice with dielectric-dependent PBE0, 4 runs (126 atoms): 250 to 568 s each on 16 vCPUs (Intel Xeon).", "melt and quench of the insulator on the channel with PET-MAD, 10 runs (314 atoms): 845 to 1,310 s each on 16 vCPUs (AMD EPYC, Intel Xeon).", "r²SCAN relaxation of the stack in our DFT code, 10 runs (404 atoms): 379 to 2,230 s each on 16 vCPUs (Intel Xeon)."]}